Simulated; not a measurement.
{"formula": "SrAgTe2Se4", "space_group": "I-42m", "property": "optical response and colour of a metal", "method": {"name": "r²SCAN+rVV10", "program": "dft", "known_error": "In our tests on 21 metals, its reflectance near 633 nm missed the measured one by 4 percentage points in the median, but by 19 to 28 in copper, TiN and AuAl₂, and in an earlier test by 38 in VN."}, "notes": ["The spectrum is that of independent particles, without local fields or spin–orbit coupling. The free electrons' damping isn't calculated, but taken as 0.1 eV. The transitions between bands are smeared by 0.1 eV, and their lifetimes, which would smooth peaks and dips, are left out.", "A reflectance is a flat surface's at normal incidence, and the colour is that of its mirror reflection in daylight. They and ε are means over polarisations. The film is free-standing and has that mean ε, and the sunlight is AM1.5G. The sphere is far smaller than the wavelength, and a value for a range is a mean over photon energy.", "The lowest plasmon is taken as the first energy at which ε₁ rises through zero with an ε₂ under 2, or under 5 if that zero is sharp. The strongest peak of energy loss can lie far higher. Over 8 eV ε₁ often grazes zero, so the plasmon can be many eV wide, and another zero could have counted. Its energy hasn't been tested against measurement."], "values": {"unscreened_plasma_energy_of_free_electrons_eV": 3.13, "least_unscreened_plasma_energy_over_polarisations_eV": 2.97, "polarisation_of_plasmon_and_onset": "none, as they are those of the mean ε", "lowest_plasmon_eV": 16.21, "interband_onset_eV": null, "reflectance_percent": {"450 nm": 42, "550 nm": 49, "633 nm": 52, "650 nm": 52}, "permittivity_at_633_nm": {"ε1": -6.9, "ε2": 11}, "interband_ε2": {"0.5 eV": 130, "0.75 eV": 50, "1 eV": 26, "1.25 eV": 18, "1.5 eV": 11, "2 eV": 10, "3 eV": 3.0, "5 eV": 7.8}, "plasmonic_quality_−ε1/ε2_at_633_nm": 0.62, "colour_CIELAB": {"L*": 76, "a*": 0, "b*": 9, "C*": 9}, "sunlight_absorbed_by_an_opaque_piece_percent": 44, "daylight_through_a_10_nm_film_percent": 47, "width_of_hyperbolic_range_eV": 0.18, "absorption_of_a_small_sphere_in_water_um2_per_um3": {"400 to 700 nm": 30, "700 to 1350 nm": 9.0}, "mean_interband_ε2_from_800_to_2500_nm": 39}, "structure": {"cell": {"a": 7.566, "c": 7.475}, "sites": [["Ag", "2a", 0, 0, 0], ["Sr", "2b", 0, 0, 0.5], ["Te", "4d", 0, 0.5, 0.25], ["Se", "8i", 0.2118, 0.2118, 0.1855]], "relaxed_in": "r²SCAN+rVV10", "starting_structure": "a calculated one from the Alexandria database"}, "ground_state": {"method": "r²SCAN+rVV10", "program": "dft", "energy_above_hull_meV_per_atom": 87, "magnetic_order": "none"}, "notes_on_the_results": {"notes": ["The free electrons' plasma energy is 3.13 eV (3.2 across c and 3.0 along c). The mean ε₁ first rises through zero at 3.02 eV, but with an ε₂ of 3.0 that is too damped to count as a plasmon. With such a loss a zero counts only if its width is under a fifth of its energy, and this one's width is 0.90 eV. The lowest zero that is sharp, or has little loss, is the plasmon at 16.21 eV.", "Up to 8 eV, the mean ε₂ of the transitions between bands has a local peak of 7.8 at 5.0 eV. It is already over 1 at 0.3 eV, the lowest energy that is looked at, so no onset is given. A clear window, in which it stays under 1 just above the plasmon, is looked for only where the plasmon lies under 5 eV.", "At 633 nm, by axis, ε is −11 + 15i across c and 0.86 + 4.1i along c. Depending on the polarisation, it reflects 67% across c and 24% along c, a contrast of 43 points.", "Between 0.5 and 5 eV, a small sphere of it in water absorbs with its most prominent peak at 2.90 eV, where its cross-section for each volume is 54 μm² per μm³ and ε is −2.8 + 4.0i for the polarisation that absorbs most. The sphere's plasmon needs ε₁ near −3.5 and a small ε₂.", "From 2.54 eV to 2.72 eV the crystal is hyperbolic: ε₁ is negative for one polarisation and positive for another, and in both larger in size than ε₂. The loss matters least at 2.64 eV, where ε is −5.7 + 5.5i across c and 2.5 + 1.8i along c. Its lower end is set by the negative ε₁, and just beyond it ε is −6.7 + 6.7i across c. Its upper end is set by the negative ε₁, and just beyond it ε is −4.7 + 4.8i across c."]}, "run_times": {"this_property": ["r²SCAN+rVV10 single point with independent-particle optics (8 atoms, 256 k-points, 129 bands, k·p interpolation between the k-points): 48 s on 4 vCPUs (AMD EPYC)."]}}